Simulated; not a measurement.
{"step": "AlBr2Cl* → AlBrCl* + Br*", "face": "γ-TiAl(110)", "about": "Part of a network of reactions for the thermal atomic layer deposition of TiAl on itself. The slab was cut from the crystal at rev-vdW-DF2's lattice (a = 2.808, c = 4.064 Å), and is 8.4 Å thick, with its lowest 57% of atoms held and Al outermost. Its indices are those of the usual four-atom cell, whose a is √2 times that one. In rev-vdW-DF2 it had the lowest surface energy, by only 1 to 3%, of 8 endings of 5 low-index faces that aren't polar, each in its smallest cell, at chemical potentials midway between those of the film's equilibria with its two neighbouring solids. In rev-vdW-DF2's tests of this slab with Cl, CO and an adatom, a finer k-mesh than the energies' moved an energy of adsorption by up to 0.02 eV (1.3%), a wider cell (where the site was the same) by 0.02 eV (1.4%), and more held layers by 0.09 eV (6.0%), where the percentages are of those energies' mean size. The film is taken to be this form of the crystal, though it may grow in another, or be amorphous. The clean slab has no moment in rev-vdW-DF2, but r²SCAN+rVV10 has a magnetic state that is 5 meV an atom lower, which isn't used.", "method": "Plane-wave PAW DFT in our DFT code. rev-vdW-DF2 made the structures and vibrations, from starts that learned potentials proposed, and r²SCAN+rVV10, optB88-vdW and RPBE are single points on those structures. optB88-vdW is close kin to rev-vdW-DF2, so their agreement shows little, and RPBE has no dispersion, so it binds large fragments too weakly. A star marks what is adsorbed. Each fragment is alone in its cell on a clean face, where a film that grows is crowded and rough. Energies are electronic, with no zero-point energy unless they say so. The slab is Al48Ti36, with its lowest 48 atoms held, in a cell of 1.37 nm² by 25 Å, with a dipole correction. Its k-mesh is 2×2 shifted for structures and 3×3 for energies, which are extrapolated from a Gaussian smearing of 0.2 eV. Each energy had a search for lower electronic states. rev-vdW-DF2's also tested for a magnet, and the other methods have spin only where it found one. Wavenumbers are with the slab held still, so by the reduced mass the stretch of a bond to one of its atoms is too low, by up to about half where that atom is much the lighter. Reactants and products are each at their lowest found, and apart, from runs that aren't among those timed here. Free molecules and solids were relaxed in rev-vdW-DF2 too, in cells and meshes of their own, and each method has one cutoff for them and the slab. Atoms count as bonded within 1.22 times the sum of their covalent radii plus 0.1 Å, and hollows of different stacking aren't told apart.", "search": "The learned potential PET-MAD began 18 scans and 40 guesses with the bonds half made, and refined the lowest, which it also tried at 24 other places. Another learned potential climbed from 32 copies of the lowest tops. DFT tried 2 of the lowest paths, and a lower one may exist. Moves between sites and conformers are taken to be faster than the step. One calculator jumped between all these structures, which is the likely cause of any warning on its trajectory's energy.", "known_errors": ["Against 15 barriers of small molecules on Ru, Rh, Ir and NiAl, derived from measurements (three are those of functionals that match molecular beams, one of them RPBE), the mean absolute error was 0.41 eV (46% of the mean size) in rev-vdW-DF2, 0.50 (55%) in r²SCAN+rVV10, 0.35 (39%) in optB88-vdW and 0.16 (18%) in RPBE. On average rev-vdW-DF2 put the 7 from the gas 0.56 eV (77%) too low, the 5 splittings on the surface 0.29 eV (31%) too low and the 3 recombinations 0.28 eV (22%) too high. In rev-vdW-DF2, 29 differences between them of over 0.2 eV (0.87 on average) were 58% off, and 86% had the right sign. So rev-vdW-DF2 missed our pass mark (0.2 eV and 25%, with differences under 50% off and 85% right in sign). RPBE met it. Trends between faces are barely tested. No measured case had a halogen, a precursor or a large ligand, or was on Mo or a silicide.", "In all 26 whole reactions that were checked against tabulated enthalpies (of metal halides, carbonyls and RuO₄), all four methods put the way from the gaseous precursor to the film too far uphill, by a mean 1.6 to 1.9 eV a molecule (47% to 57% of the mean size). Their spread doesn't show this error, and how it's shared among the steps is unknown.", "A random 162 steps were searched again on PET-MAD alone, about three times as hard and from another seed. In rev-vdW-DF2 its top was over 0.1 eV lower (about 14% of a typical barrier) in 24, and that much higher in 11. Only 10 of the lower ones were converged saddles that lead to the products, and those were at most 0.5 eV lower.", "As a test of the program alone, VASP made r²SCAN+rVV10 single points on the same structures for 1099 steps of smaller fragments without spin. Its barriers differed from our DFT code's by a mean 0.004 eV (0.6% of their mean size), and by at most 0.03."], "outcome": "The top is a saddle that was converged on DFT's forces, with a negative curvature along its mode. DFT relaxations from its two sides gave the structures before and after it. Those could stop at 0.05 eV/Å, so either may be a shelf and no true minimum.", "top_above_the_reactants_eV": {"rev-vdW-DF2": 0.11, "r²SCAN+rVV10": 0.15, "optB88-vdW": 0.12, "RPBE": 0.12, "range": "0.04 eV, 32% of their mean size (0.04 eV without RPBE)"}, "top_above_the_free_molecule_eV": {"rev-vdW-DF2": -1.98, "r²SCAN+rVV10": -2.06, "optB88-vdW": -1.96, "RPBE": -1.12, "range": "0.94 eV, 53% of their mean size (0.10 eV without RPBE)", "signs": "agree"}, "reaction_energy_eV": {"rev-vdW-DF2": 0.07, "r²SCAN+rVV10": 0.11, "optB88-vdW": 0.08, "RPBE": 0.01, "range": "0.10 eV, of values near zero (0.04 eV without RPBE)", "signs": "too near zero to tell"}, "rates": {"about": "By transition-state theory, at kT/h over the highest in free energy of the top and the two sides, with no tunnelling, diffusion or count of equivalent paths. Where two fragments meet, a constant is per site, and is to be multiplied by both coverages. The adsorbate's atoms vibrate harmonically on a rigid slab, with imaginary modes and those under 50 cm⁻¹ raised to that, which understates the entropy of what is loosely bound.", "°C": [200, 300, 400], "forward": {"rev-vdW-DF2_zero_point_change_to_the_top_eV": -0.01, "rev-vdW-DF2_prefactor_over_the_top_at_300_°C_per_s": "3.0e+12", "log10_rate_constant_per_s": {"rev-vdW-DF2": [11.3, 11.6, 11.7], "r²SCAN+rVV10": [11.0, 11.3, 11.4], "optB88-vdW": [11.3, 11.5, 11.7], "RPBE": [11.2, 11.5, 11.6], "range": [0.3, 0.3, 0.3], "range_without_RPBE": [0.3, 0.3, 0.3]}}, "backward": {"rev-vdW-DF2_zero_point_change_to_the_top_eV": 0.0, "rev-vdW-DF2_prefactor_over_the_top_at_300_°C_per_s": "1.1e+12", "log10_rate_constant_per_s": {"rev-vdW-DF2": [11.6, 11.7, 11.7], "r²SCAN+rVV10": [11.6, 11.7, 11.8], "optB88-vdW": [11.6, 11.7, 11.8], "RPBE": [10.9, 11.1, 11.2], "range": [0.7, 0.6, 0.6], "range_without_RPBE": [0.0, 0.0, 0.1]}}, "from_the_gas": {"about": "Of an ideal gas that is trapped at every collision, and then either leaves or takes this step, on 15 sites a nm².", "collisions_per_site_and_s_at_10_Pa": [5400.0, 4900.0, 4500.0], "log10_chance_per_collision": {"rev-vdW-DF2": [0.0, 0.0, 0.0], "r²SCAN+rVV10": [0.0, 0.0, 0.0], "optB88-vdW": [0.0, 0.0, 0.0], "RPBE": [0.0, 0.0, 0.0], "range": [0.0, 0.0, 0.0], "range_without_RPBE": [0.0, 0.0, 0.0]}}}, "in_rev-vdW-DF2": {"apart": {"AlBr2Cl*": "Al to 4 Al and 1 Ti; Br to 1 Al (×2); Cl to 1 Al", "AlBrCl*": "Al to 4 Al and 1 Ti; Br to 1 Al; Cl to 1 Al", "Br*": "Br to 2 Al"}, "along_the_path": {"before": {"eV_against_the_top_on_the_structures_mesh": -0.08, "parting_Al1–Br2_Å": 2.57, "bonded": "Al to 4 Al and 1 Ti; Br to 1 Al (×2); Cl to 1 Al"}, "top": {"eV_against_the_top_on_the_structures_mesh": 0.0, "parting_Al1–Br2_Å": 3.07, "bonded": "Al to 4 Al and 1 Ti; Br to 1 Al (×2); Cl to 1 Al"}, "after": {"eV_against_the_top_on_the_structures_mesh": -0.07, "parting_Al1–Br2_Å": 3.69, "bonded": "Al to 4 Al and 1 Ti; Br to 2 Al; Br to 1 Al; Cl to 1 Al"}}, "at_the_top": {"bonds_to_the_slab_Å": {"Al1–Ti(s)": [2.6], "Al1–Al(s)": [2.79, 2.84, 2.84, 2.94], "Br2–Al(s)": [2.49], "Br3–Al(s)": [2.79], "Cl4–Al(s)": [2.58]}, "own_bonds_Å": {"Al1–Br3": 2.4, "Al1–Cl4": 2.26}, "bader_charge_e": -1.45, "bader_charges_e": {"Al1": 0.94, "Br2": -0.75, "Br3": -0.78, "Cl4": -0.85}, "work_function_eV": {"clean": 4.29, "with_it": 4.76}, "d_band_centre_of_the_bonded_atoms_when_clean_eV": 1.13, "largest_move_of_a_slab_atom_Å": 0.14, "wavenumbers_cm-1": "47i 32 38 59 84 97 117 129 148 174 346 379", "structure_Å": "Al1 0.00 0.00 1.34; Br2 -1.87 -2.22 2.36; Br3 1.72 -0.84 2.80; Cl4 -1.30 1.38 2.57; Ti(s) 0.03 0.09 -1.25; Al(s) 2.19 -1.31 0.09; Al(s) -2.11 -1.31 0.06; Al(s) 2.13 1.50 -0.03; Al(s) -2.06 1.52 0.11"}}, "notes": ["No barrier was sought between the gas and its adsorbed state."], "run_times": ["a search for a fragment's poses with the learned potential PET-MAD (88 atoms): 240 s on 16 vCPUs (AMD EPYC).", "a search for a step's saddles with the learned potential PET-MAD (88 atoms): 517 s on 16 vCPUs (AMD EPYC).", "rev-vdW-DF2 search for a saddle and its ends in our DFT code, with the learned potential PET-MAD choosing the steps, 2 runs (88 atoms): 125 to 798 s each on 16 vCPUs (AMD EPYC, Intel Xeon).", "rev-vdW-DF2 relaxation of a slab in our DFT code (84 atoms): 24 s on 16 vCPUs (AMD EPYC).", "rev-vdW-DF2 single point on a slab in our DFT code, with a search for lower electronic states, 3 runs (84 to 88 atoms): 22 to 260 s each on 16 vCPUs (AMD EPYC).", "r²SCAN+rVV10 single point on a slab in our DFT code, with a search for lower electronic states, 2 runs (84 to 88 atoms): 85 to 108 s each on 16 vCPUs (AMD EPYC).", "optB88-vdW single point on a slab in our DFT code, with a search for lower electronic states, 2 runs (84 to 88 atoms): 35 to 43 s each on 16 vCPUs (AMD EPYC).", "RPBE single point on a slab in our DFT code, with a search for lower electronic states, 2 runs (84 to 88 atoms): 26 to 32 s each on 16 vCPUs (AMD EPYC).", "searches for saddles and their ends with a learned potential, and not DFT (88 atoms): 23 s on one shared H100.", "rev-vdW-DF2 force constants of an adsorbate by finite differences in our DFT code (88 atoms): 318 s on 16 vCPUs (AMD EPYC)."]}